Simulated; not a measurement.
{"series": "The ions of ReOₙF, in the gas", "what_changes": "the number of O ligands, n", "about": "These values are gathered from the members' own records, and the series may have further members that aren't given here. A pair of members is compared in the methods that have both. The methods disagree on it if two put it in opposite orders, each by more than any stated margin, and it's otherwise too close to tell if one is within that margin. Signs are counted likewise. A percentage is null where the mean size is within the margin. Agreement between methods doesn't show that they're right.", "quantities": [{"quantity": "the vertical ionisation energy, in eV", "methods_and_checks": ["Single points in PySCF, in a triple-zeta basis with diffuse functions (quadruple zeta for CCSD(T)), on ωB97X-D3(BJ) structures, with a shared spin–orbit shift and, unless the value is vertical, zero-point energy. A member may never have been made. The check that follows covers only the members that are marked as within it. On 24 measured vertical ionisation energies of transition metals' compounds (d⁰ and d¹⁰ halides and oxides, metallocenes and two carbonyls), ωB97M-V is off by a mean of 0.22 eV (2.3%), which passes the limit of 5% that was set beforehand, as do its trends."], "members": [{"member": "ReF", "note": "The methods disagree on the spin of ReF: the septet is lower in r²SCAN-D4, by up to 0.07 eV. The relaxed ReF is taken as the quintet in every method. The spin–orbit shift, which is only rough for a transition metal's ions, is 0.29 eV for this value.", "ωB97M-V": 8.45, "PBE0-D3(BJ)": 8.09, "r²SCAN-D4": 7.99, "B2GP-PLYP-D3(BJ)": 8.3, "CCSD(T)": 8.25}, {"member": "ReOF", "ωB97M-V": 9.34, "PBE0-D3(BJ)": 9.13, "r²SCAN-D4": 9.08, "B2GP-PLYP-D3(BJ)": 9.31, "CCSD(T)": 9.13}, {"member": "ReO2F", "note": "In the reference determinant of B2GP-PLYP-D3(BJ), ReO2F⁺ at the neutral's structure is a mixture of spins (⟨S²⟩ is 1.19, against 0.75 for a pure doublet), which makes B2GP-PLYP-D3(BJ) less sure.", "ωB97M-V": 10.45, "PBE0-D3(BJ)": 10.28, "r²SCAN-D4": 10.11, "B2GP-PLYP-D3(BJ)": 10.9, "CCSD(T)": 10.29}, {"member": "ReO3F", "note": "In the reference determinant of B2GP-PLYP-D3(BJ), ReO3F⁺ at the neutral's structure is a mixture of spins (⟨S²⟩ is 0.98, against 0.75 for a pure doublet), which makes B2GP-PLYP-D3(BJ) less sure.", "ωB97M-V": 12.61, "PBE0-D3(BJ)": 12.46, "r²SCAN-D4": 12.27, "B2GP-PLYP-D3(BJ)": 13.02, "CCSD(T)": 12.65}], "agreement": {"margin": 0.05, "all methods": {"on_each_member's_sign": {"agree": 4, "disagree": 0}, "on_each_pair's_order": {"agree": 6, "disagree": 0}}, "PBE0-D3(BJ) against ωB97M-V": {"on_each_member's_sign": {"agree": 4, "disagree": 0}, "on_each_pair's_order": {"agree": 6, "disagree": 0}, "mean_difference": -0.222, "mean_absolute_difference_as_percent_of_the_mean_size": 2.2, "mean_absolute_difference_in_changes_between_members_as_percent_of_their_mean_size": 4.9}, "r²SCAN-D4 against ωB97M-V": {"on_each_member's_sign": {"agree": 4, "disagree": 0}, "on_each_pair's_order": {"agree": 6, "disagree": 0}, "mean_difference": -0.35, "mean_absolute_difference_as_percent_of_the_mean_size": 3.4, "mean_absolute_difference_in_changes_between_members_as_percent_of_their_mean_size": 4.4}, "B2GP-PLYP-D3(BJ) against ωB97M-V": {"on_each_member's_sign": {"agree": 4, "disagree": 0}, "on_each_pair's_order": {"agree": 6, "disagree": 0}, "mean_difference": 0.17, "mean_absolute_difference_as_percent_of_the_mean_size": 2.5, "mean_absolute_difference_in_changes_between_members_as_percent_of_their_mean_size": 16.5}, "CCSD(T) against ωB97M-V": {"on_each_member's_sign": {"agree": 4, "disagree": 0}, "on_each_pair's_order": {"agree": 6, "disagree": 0}, "mean_difference": -0.132, "mean_absolute_difference_as_percent_of_the_mean_size": 1.5, "mean_absolute_difference_in_changes_between_members_as_percent_of_their_mean_size": 5.8}}}, {"quantity": "the adiabatic ionisation energy, in eV", "methods_and_checks": ["Single points in PySCF, in a triple-zeta basis with diffuse functions (quadruple zeta for CCSD(T)), on ωB97X-D3(BJ) structures, with a shared spin–orbit shift and, unless the value is vertical, zero-point energy. A member may never have been made. Each ion has the lowest form that any start reached. Other isomers weren't searched for, and may lie lower. The check that follows covers only the members that are marked as within it. On 23 measured adiabatic ionisation energies of transition metals' compounds (small oxides, carbonyls, Cp compounds and three monofluorides), ωB97M-V is off by a mean of 0.22 eV (2.9%), which passes the limit of 5% that was set beforehand, as do its trends."], "members": [{"member": "ReF", "note": "The methods disagree on the spin of ReF: the septet is lower in r²SCAN-D4, by up to 0.07 eV. The relaxed ReF is taken as the quintet in every method. The spin–orbit shift, which is only rough for a transition metal's ions, is 0.28 eV for this value.", "ωB97M-V": 8.43, "PBE0-D3(BJ)": 8.06, "r²SCAN-D4": 7.96, "B2GP-PLYP-D3(BJ)": 8.28, "CCSD(T)": 8.24}, {"member": "ReOF", "ωB97M-V": 9.28, "PBE0-D3(BJ)": 9.07, "r²SCAN-D4": 9.03, "B2GP-PLYP-D3(BJ)": 9.21, "CCSD(T)": 9.11}, {"member": "ReO2F", "ωB97M-V": 10.29, "PBE0-D3(BJ)": 10.1, "r²SCAN-D4": 9.93, "B2GP-PLYP-D3(BJ)": 10.19, "CCSD(T)": 10.18}, {"member": "ReO3F", "ωB97M-V": 12.25, "PBE0-D3(BJ)": 12.15, "r²SCAN-D4": 12.07, "B2GP-PLYP-D3(BJ)": 12.39, "CCSD(T)": 12.31}], "agreement": {"margin": 0.05, "all methods": {"on_each_member's_sign": {"agree": 4, "disagree": 0}, "on_each_pair's_order": {"agree": 6, "disagree": 0}}, "PBE0-D3(BJ) against ωB97M-V": {"on_each_member's_sign": {"agree": 4, "disagree": 0}, "on_each_pair's_order": {"agree": 6, "disagree": 0}, "mean_difference": -0.217, "mean_absolute_difference_as_percent_of_the_mean_size": 2.2, "mean_absolute_difference_in_changes_between_members_as_percent_of_their_mean_size": 6.7}, "r²SCAN-D4 against ωB97M-V": {"on_each_member's_sign": {"agree": 4, "disagree": 0}, "on_each_pair's_order": {"agree": 6, "disagree": 0}, "mean_difference": -0.315, "mean_absolute_difference_as_percent_of_the_mean_size": 3.1, "mean_absolute_difference_in_changes_between_members_as_percent_of_their_mean_size": 7.9}, "B2GP-PLYP-D3(BJ) against ωB97M-V": {"on_each_member's_sign": {"agree": 4, "disagree": 0}, "on_each_pair's_order": {"agree": 6, "disagree": 0}, "mean_difference": -0.045, "mean_absolute_difference_as_percent_of_the_mean_size": 1.1, "mean_absolute_difference_in_changes_between_members_as_percent_of_their_mean_size": 7.2}, "CCSD(T) against ωB97M-V": {"on_each_member's_sign": {"agree": 4, "disagree": 0}, "on_each_pair's_order": {"agree": 6, "disagree": 0}, "mean_difference": -0.102, "mean_absolute_difference_as_percent_of_the_mean_size": 1.3, "mean_absolute_difference_in_changes_between_members_as_percent_of_their_mean_size": 6.5}}}, {"quantity": "the adiabatic electron affinity, in eV", "methods_and_checks": ["Single points in PySCF, in a triple-zeta basis with diffuse functions (quadruple zeta for CCSD(T)), on ωB97X-D3(BJ) structures, with a shared spin–orbit shift and, unless the value is vertical, zero-point energy. A member may never have been made. Each ion has the lowest form that any start reached. Other isomers weren't searched for, and may lie lower. The check that follows covers only the members that are marked as within it. On 36 measured adiabatic electron affinities of transition metals' compounds (mostly oxides and carbonyls, with only two halides), ωB97M-V is off by a mean of 0.20 eV (9.8%), which passes the limit of 12% that was set beforehand, as do its trends."], "members": [{"member": "ReF", "note": "The methods disagree on the spin of ReF: the septet is lower in r²SCAN-D4, by up to 0.07 eV. The relaxed ReF is taken as the quintet in every method. The spin–orbit shift, which is only rough for a transition metal's ions, is 0.31 eV for this value.", "ωB97M-V": 1.16, "PBE0-D3(BJ)": 1.19, "r²SCAN-D4": 1.23, "B2GP-PLYP-D3(BJ)": 1.16, "CCSD(T)": 1.32}, {"member": "ReOF", "ωB97M-V": 2.23, "PBE0-D3(BJ)": 2.14, "r²SCAN-D4": 2.07, "B2GP-PLYP-D3(BJ)": 2.28, "CCSD(T)": 2.32}, {"member": "ReO2F", "ωB97M-V": 2.25, "PBE0-D3(BJ)": 2.19, "r²SCAN-D4": 2.12, "B2GP-PLYP-D3(BJ)": 2.04, "CCSD(T)": 2.12}, {"member": "ReO3F", "ωB97M-V": 1.94, "PBE0-D3(BJ)": 1.8, "r²SCAN-D4": 1.68, "B2GP-PLYP-D3(BJ)": 1.59, "CCSD(T)": 1.76}], "agreement": {"margin": 0.05, "all methods": {"on_each_member's_sign": {"agree": 4, "disagree": 0}, "on_each_pair's_order": {"agree": 5, "disagree": 0, "too_close_to_tell": 1}}, "PBE0-D3(BJ) against ωB97M-V": {"on_each_member's_sign": {"agree": 4, "disagree": 0}, "on_each_pair's_order": {"agree": 5, "disagree": 0, "too_close_to_tell": 1}, "mean_difference": -0.065, "mean_absolute_difference_as_percent_of_the_mean_size": 4.2, "mean_absolute_difference_in_changes_between_members_as_percent_of_their_mean_size": 15.2}, "r²SCAN-D4 against ωB97M-V": {"on_each_member's_sign": {"agree": 4, "disagree": 0}, "on_each_pair's_order": {"agree": 5, "disagree": 0, "too_close_to_tell": 1}, "mean_difference": -0.12, "mean_absolute_difference_as_percent_of_the_mean_size": 8.2, "mean_absolute_difference_in_changes_between_members_as_percent_of_their_mean_size": 28.7}, "B2GP-PLYP-D3(BJ) against ωB97M-V": {"on_each_member's_sign": {"agree": 4, "disagree": 0}, "on_each_pair's_order": {"agree": 5, "disagree": 0, "too_close_to_tell": 1}, "mean_difference": -0.128, "mean_absolute_difference_as_percent_of_the_mean_size": 8.0, "mean_absolute_difference_in_changes_between_members_as_percent_of_their_mean_size": 39.6}, "CCSD(T) against ωB97M-V": {"on_each_member's_sign": {"agree": 4, "disagree": 0}, "on_each_pair's_order": {"agree": 5, "disagree": 0, "too_close_to_tell": 1}, "mean_difference": -0.015, "mean_absolute_difference_as_percent_of_the_mean_size": 7.4, "mean_absolute_difference_in_changes_between_members_as_percent_of_their_mean_size": 34.8}}}, {"quantity": "the peak of the total cross section for ionisation by electrons, in Å²", "methods_and_checks": ["The binary-encounter-Bethe (BEB) model, on PySCF's Hartree–Fock orbitals with its threshold moved to DFT's ionisation energy, or on G₀W₀'s levels from ωB97X-D3(BJ). Both have core potentials beyond Ne. On 1 measured peak cross section of a transition metal's compound, BEB on Hartree–Fock's levels is off by 0.30 Å² (2.0%), but that is too few to judge."], "members": [{"member": "ReF", "note": "The methods disagree on the spin of ReF: the septet is lower in r²SCAN-D4, by up to 0.07 eV. The relaxed ReF is taken as the quintet in every method.", "BEB on Hartree–Fock's levels": 5.98, "BEB on G₀W₀'s levels": 7.6}, {"member": "ReOF", "BEB on Hartree–Fock's levels": 6.84, "BEB on G₀W₀'s levels": 8.01}, {"member": "ReO2F", "BEB on Hartree–Fock's levels": 7.33, "BEB on G₀W₀'s levels": 8.64}, {"member": "ReO3F", "BEB on Hartree–Fock's levels": 7.89, "BEB on G₀W₀'s levels": 9.54}], "agreement": {"BEB on G₀W₀'s levels against BEB on Hartree–Fock's levels": {"on_each_member's_sign": {"agree": 4, "disagree": 0}, "on_each_pair's_order": {"agree": 6, "disagree": 0}, "mean_difference": 1.44, "mean_absolute_difference_as_percent_of_the_mean_size": 20.5, "mean_absolute_difference_in_changes_between_members_as_percent_of_their_mean_size": 28.1}}}, {"quantity": "the mean static electronic polarisability, in Å³", "methods_and_checks": ["ωB97M-V without its VV10 term, in PySCF, with all electrons in x2c-TZVPPall and diffuse functions. The polarisability is the electronic part alone, from the dipole in small static fields. The check that follows covers only the members that are marked as within it. On 16 measured polarisabilities (of hydrides, halides, three metallocenes and OsO4), ωB97M-V is off by a mean of 0.31 Å³ (3.6%), which passes the limit of 6% that was set beforehand, as do its trends."], "members": [{"member": "ReF", "note": "The methods disagree on the spin of ReF: the septet is lower in r²SCAN-D4, by up to 0.07 eV. The relaxed ReF is taken as the quintet in every method.", "ωB97M-V": 8.5}, {"member": "ReOF", "ωB97M-V": 6.99}, {"member": "ReO2F", "ωB97M-V": 6.41}, {"member": "ReO3F", "ωB97M-V": 6.66}]}]}